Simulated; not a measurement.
{"formula": "CdPdF6", "space_group": "R-3", "property": "point defect", "of": {"defect": "S on F's site"}, "method": {"name": "r²SCAN supercell at one k-point, searched from several starting structures in PBEsol, corrected for its size, and set against HSE06's band edges", "program": "VASP 6.6.1, with our DFT code for the band edges and the permittivity, and pydefect 0.10.1 for the correction", "known_error": "Twenty-four acceptors' levels were 0.26 eV from measured ones on average, and mostly too deep; formation energies were 0.5 eV off for Schottky and Frenkel pairs, nearly all in halides, and a like calculation of neutral oxygen vacancies was 0.8 eV off."}, "notes": ["Charges from +3 to −1 were calculated, in a supercell of 64 atoms whose images lie 10.2 Å apart. There, at one mean-value k-point, away from Γ, VASP relaxed 17 defect structures with PBEsol, and then, with r²SCAN, the best at each charge that the defect held. A relaxation stops, often at its first step in the second functional, once it is predicted to gain under 4 meV more in the first or 8 meV in the second, and that gain is counted. One that runs out of steps may have up to 50 meV left. The size correction (after Kumagai and Oba) uses a static permittivity of 5.4 to 6.2 by axis.", "Only the nearest neighbours are listed, so longer bonds may be left out.", "The remaining notes are on the crystal's structure and ground state.", "In our tests on compounds of Rh, Ir, Pd, Pt or Au with oxygen or a halogen, the gap in r²SCAN was typically 30 to 50% narrower than HSE06's, which may itself be too wide."], "caution": "Some of these results are doubtful; see the notes after them.", "values": {"stable_charges": null, "transition_levels": null, "formation_energy_with_fermi_level_at_valence_band_top_eV": null, "formation_energy_with_fermi_level_in_mid_gap_eV": null}, "structure": {"cell": {"a": 5.085, "c": 14.476}, "sites": [["Cd", "3a", 0, 0, 0], ["Pd", "3b", 0, 0, 0.5], ["F", "18f", 0.0217, 0.3673, 0.0892]], "relaxed_in": "r²SCAN", "starting_structure": "a calculated one from the Materials Project"}, "ground_state": {"method": "r²SCAN", "program": "our DFT code", "energy_above_hull_meV_per_atom": 0, "magnetic_order": "none"}, "notes_on_the_results": {"notes": ["The band edges are HSE06's, by our DFT code, 4.1 eV apart. Aligned by the mean electrostatic potential, HSE06's valence-band top lies 1.27 eV below r²SCAN's, and its conduction-band bottom 0.51 eV above r²SCAN's, whose gap is 2.31 eV with the supercell's settings. Unless it is said below, a deep level stays put while those edges move, so its depth changes by that edge's shift.", "The defect's levels aren't settled, since at a charge of +3 the whole cell rearranged. Started from the same rearrangement, the perfect supercell gains nothing that matters in PBEsol, so the rearrangement is the defect's own, and reaches too far for this cell.", "The study goes on without counting those runs of the defect, so none of the numbers below is settled. As the Fermi level rises through the gap, the defect's charge goes from +3 to +2, then +1, then 0, then −1. (+3/+2) lies 0.46 eV above the valence-band top and 3.62 eV below the conduction-band bottom. (+2/+1) lies 0.99 eV above the valence-band top and 3.09 eV below the conduction-band bottom. (+1/0) lies 2.08 eV above the valence-band top and 2.00 eV below the conduction-band bottom. (0/−1) lies 3.62 eV above the valence-band top and 0.46 eV below the conduction-band bottom. A missing state could only deepen the acceptor level.", "At a charge of −1, it has 1 Pd at 2.23 Å, 1 Cd at 2.46 Å and 1 F at 2.64 Å, where F had 1 Pd at 1.92 Å and 1 Cd at 2.23 Å, and lies 0.5 Å off the site. At a charge of 0, with one unpaired electron and 72% of the atoms' spin on one Pd, it has 1 F at 1.67 Å, where F had 1 Pd at 1.92 Å and 1 Cd at 2.23 Å (of which 1 Cd is now 2.62 Å away and 1 Pd is now 2.24 Å away), and lies 0.5 Å off the site, and one F atom has moved 1.0 Å towards the defect's site. At a charge of +1, it has 1 F at 1.77 Å, where F had 1 Pd at 1.92 Å and 1 Cd at 2.23 Å (of which 1 Cd is now 2.64 Å away and 1 Pd is now 2.25 Å away), and lies 0.6 Å off the site, and one F atom has moved 0.9 Å towards the defect's site. At a charge of +2, with one unpaired electron and 60% of the atoms' spin on one S, it has 1 F at 1.67 Å, where F had 1 Pd at 1.92 Å and 1 Cd at 2.23 Å (of which 1 Cd is now 2.99 Å away and 1 Pd is now 2.23 Å away), and lies 0.6 Å off the site, and one F atom has moved 1.0 Å towards the defect's site. At a charge of +3, it has 2 F at 1.57 to 1.66 Å, where F had 1 Pd at 1.92 Å and 1 Cd at 2.23 Å (of which 1 Cd is now 3.21 Å away and 1 Pd is now 2.26 Å away), and lies 0.8 Å off the site, and one F atom has moved 1.1 Å towards the defect's site.", "Formation energy, not settled: 6.16 eV with the Fermi level in mid-gap (2.66 eV at the valence-band top and 5.73 eV at the conduction-band bottom), under the conditions of growth that favour the defect most, with chemical potentials, counted from the elements at 0 K, of −4.32 eV for S and −1.52 eV for F, in equilibrium with solid CdF₂ from the Materials Project, solid PdF₃ from our own calculations and solid SF₆ from the Materials Project.", "At a charge of −1 the defect can capture a hole from the valence-band top, which frees 3.62 eV. Its luminescence isn't settled, since its levels aren't, so these numbers are only for information. The atoms then move, by 9.8 amu^½ Å in mass-weighted distance, and give 0.70 eV to phonons, so the emission peaks at 2.91 eV. Of that relaxation, 0.26 eV is the correction for the cell's size, mostly for the ions' polarisation beyond it. The motion and its forces are only those within the cell. By the forces that set off that motion, the phonons' mean energy is 25 meV, and so the Huang–Rhys factor is 28. That makes the band 0.31 eV wide at half its height in the cold, and 0.47 eV at 300 K. The two states' parabolas cross 3.0 eV up, which is the classical barrier to capture without light. Any error in HSE06's gap passes into these energies.", "At a charge of +3 and +2 at least one starting structure didn't settle, or rearranged the whole cell, and is left out.", "These further numbers aren't settled. Another state at a charge of +3 isn't counted, since the whole cell rearranged. If it is counted, then by r²SCAN's own states, at +3, +2, +1, 0 and −1, (+3/+2) lies 0.72 eV above the valence-band top."]}, "run_times": {"this_property": ["Our DFT code, r²SCAN single point (8 atoms, 98 k-points): 5 s on 4 vCPUs (Intel Xeon).", "Our DFT code, HSE06 single point with band energies (8 atoms, 98 k-points, bands at 1 k-point): 40 s on 16 vCPUs (Intel Xeon).", "Our DFT code, r²SCAN single point with band energies (8 atoms, 196 k-points, bands at 4 k-points): 10 s on 4 vCPUs (Intel Xeon).", "Our DFT code, r²SCAN DFPT Γ-point phonons, permittivity and Born charges with their ground state (8 atoms, 162 k-points, further k-points of its own for the field's response): 20 s on 16 vCPUs (Intel Xeon).", "pydefect, finite-size charge corrections, 22 runs: 1 to 4 s each on 4 vCPUs, summing to 56 s.", "Its runs, timed or not, include those on the perfect crystal, and any on an element, but not those behind its hull of competing phases."]}}